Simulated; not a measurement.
{"formula": "Zr2Rh4Ir2B", "space_group": "I4/mmm", "property": "Mössbauer parameters", "of": {"nucleus": "193Ir"}, "method": {"name": "r²SCAN", "program": "dft", "known_error": "These runs use's own PAW data, which differ from the ground state's."}, "notes": ["Spin–orbit coupling is left out, which can move the gradients at and beside Ir. In our tests it moved some heavy elements' by next to nothing, and Bi's in Bi₂Se₃ by over half."], "structure": {"cell": {"a": 5.682, "c": 8.032}, "sites": [["Zr", "4d", 0, 0.5, 0.25], ["Rh", "8h", 0.2578, 0.2578, 0], ["Ir", "4e", 0, 0, 0.2568], ["B", "2a", 0, 0, 0]], "relaxed_in": "r²SCAN", "starting_structure": "a calculated one from the Alexandria database"}, "values": {"sites": {"Ir": {"isomer_shift_mm_per_s": 0.65, "quadrupole_splitting_mm_per_s": -1.81, "Vzz_1e21_V_per_m2": -11.7, "asymmetry": 0, "Vzz_axis": "along c (towards a neighbouring B)"}}}, "ground_state": {"method": "r²SCAN", "program": "dft", "energy_above_hull_meV_per_atom": 0, "magnetic_order": "none"}, "notes_on_the_results": {"notes": ["The parameters are for atoms at rest. Velocities are for the γ ray of 73 keV. The splitting has the sign of eQVzz, for the ground level's tabulated quadrupole moment Q of +751 mb (Stone, IAEA, INDC(NDS)-0833, 2021).", "By Löwdin's projections in the DFT code, Ir's d orbitals hold 7.95 electrons, and dxy + dx²−y² − (dxz + dyz)/2 − dz² is +0.21, with z along the axis of Vzz. These counts move charge from anions to cations, so they compare only between sites with like neighbours, and to about 0.03 electron. A positive imbalance makes Vzz more positive, but uneven p orbitals, which aren't counted, often outweigh it.", "The isomer shift is against Ir metal, from the density at the nucleus by a straight line that is fitted to the measured shifts of 7 sites. So few sites make the known error itself unsure, and five of them are complex ions, which we calculated in salts of our own choice."]}, "run_times": {"this_property": ["r²SCAN single point with electric field gradients (9 atoms, 15×15×15 k-mesh): 1.8 min on 4 vCPUs (Intel Xeon).", "r²SCAN single point with electric field gradients on a coarser k-mesh as a check (9 atoms, 11×11×11 k-mesh): 32 s on 4 vCPUs (Intel Xeon).", "r²SCAN single point (9 atoms, 9×9×9 k-mesh): 16 s on 4 vCPUs (AMD EPYC).", "Together these used 10 vCPU-minutes."]}}